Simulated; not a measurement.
{"formula": "KTeF5", "space_group": "Pbcm", "property": "phonon spectrum", "method": {"name": "harmonic phonons by finite displacements in r²SCAN", "program": "Our DFT code for the forces and phonopy 4.13 for the interpolation, with our own scripts for the force constants and sums", "known_error": "In our tests of r²SCAN, 11 of 136 crystals with a measured structure had an imaginary mode, and in 7 crystals whose lowest mode was at 20i to 73i cm⁻¹, VASP's lay within 9 cm⁻¹ of it."}, "notes": ["The LO–TO splitting is from Born charges and ε∞ found by perturbation theory in our DFT code with r²SCAN.", "The optical frequencies at Γ are without the shift of the longitudinal modes.", "The zone's boundary is listed only where a wave doubles the cell.", "A negative frequency is an imaginary one.", "Wavevectors q are in the reciprocal axes of the conventional cell.", "The values leave out spin–orbit coupling.", "The remaining notes are on the crystal's structure and ground state.", "The gap of a halide in r²SCAN is typically 25 to 35% too narrow, by our tests."], "caution": "Some of these results are doubtful; see the notes after them.", "structure": {"cell": {"a": 4.665, "b": 9.184, "c": 11.32}, "sites": [["K", "4c", 0.0071, 0.25, 0], ["Te", "4d", 0.3809, 0.0609, 0.25], ["F", "4d", 0.0968, 0.2089, 0.25], ["F", "8e", 0.1161, 0.512, 0.6268], ["F", "8e", 0.4717, 0.693, 0.1259]], "relaxed_in": "r²SCAN", "starting_structure": "a measured one from the Crystallography Open Database"}, "values": {"has_imaginary_modes": null, "highest_frequency_cm-1": 630, "optical_frequencies_at_gamma_cm-1": [27, 31, 36, 43, 46, 48, 50, 52, 63, 65, 67, 68, 69, 70, 71, 72, 76, 78, 78, 82, 94, 120, 121, 122, 124, 128, 128, 130, 138, 139, 141, 149, 151, 153, 156, 156, 157, 185, 191, 192, 195, 222, 222, 224, 225, 232, 235, 240, 244, 287, 288, 291, 292, 339, 341, 347, 349, 357, 358, 361, 366, 455, 470, 470, 470, 470, 479, 482, 482, 496, 498, 499, 504, 505, 506, 506, 568, 607, 608, 619, 622], "highest_longitudinal_frequency_at_gamma_cm-1": 630, "frequencies_at_zone_boundary_cm-1": {"q = (1/2, 0, 0)": [-4, 15, 41, 45, 46, 46, 50, 52, 60, 63, 63, 64, 64, 66, 68, 70, 76, 82, 85, 86, 88, 88, 94, 96, 125, 125, 127, 130, 132, 133, 134, 134, 135, 140, 142, 142, 145, 146, 148, 156, 181, 184, 189, 190, 214, 215, 215, 216, 230, 234, 235, 236, 300, 303, 306, 310, 343, 344, 346, 348, 357, 359, 365, 366, 462, 471, 473, 473, 475, 476, 480, 481, 485, 501, 502, 503, 506, 512, 515, 528, 615, 617, 618, 621], "q = (1/2, 0, 1/2)": [7, 7, 42, 42, 52, 52, 54, 54, 57, 57, 58, 58, 65, 65, 68, 68, 81, 81, 87, 87, 89, 89, 93, 93, 123, 123, 131, 131, 133, 133, 135, 135, 138, 138, 141, 141, 145, 145, 152, 152, 186, 186, 186, 186, 214, 214, 216, 216, 233, 233, 234, 234, 304, 304, 305, 305, 344, 344, 346, 346, 362, 362, 362, 362, 467, 467, 470, 470, 476, 476, 479, 479, 496, 496, 502, 502, 513, 513, 518, 518, 616, 616, 620, 620], "q = (0, 1/2, 0)": [21, 21, 32, 32, 36, 36, 41, 41, 48, 48, 55, 55, 64, 64, 65, 65, 69, 69, 77, 77, 78, 78, 89, 89, 121, 121, 122, 122, 131, 131, 137, 137, 137, 137, 148, 148, 155, 155, 162, 162, 189, 189, 192, 192, 222, 222, 225, 225, 233, 233, 239, 239, 291, 291, 296, 296, 345, 345, 349, 349, 356, 356, 365, 365, 470, 470, 475, 475, 475, 475, 483, 483, 504, 504, 505, 505, 506, 506, 539, 539, 614, 614, 622, 622], "q = (1/2, 1/2, 0)": [22, 22, 28, 28, 47, 47, 53, 53, 58, 58, 62, 62, 68, 68, 73, 73, 80, 80, 88, 88, 88, 88, 93, 93, 128, 128, 129, 129, 132, 132, 133, 133, 136, 136, 140, 140, 146, 146, 151, 151, 183, 183, 189, 189, 214, 214, 216, 216, 232, 232, 237, 237, 301, 301, 307, 307, 344, 344, 346, 346, 358, 358, 366, 366, 466, 466, 474, 474, 476, 476, 486, 486, 495, 495, 499, 499, 510, 510, 516, 516, 617, 617, 619, 619], "q = (1/2, 1/2, 1/2)": [26, 26, 26, 26, 52, 52, 52, 52, 61, 61, 61, 61, 70, 70, 70, 70, 81, 81, 81, 81, 92, 92, 92, 92, 128, 128, 128, 128, 134, 134, 134, 134, 138, 138, 138, 138, 148, 148, 148, 148, 186, 186, 186, 186, 215, 215, 215, 215, 235, 235, 235, 235, 304, 304, 304, 304, 345, 345, 345, 345, 362, 362, 362, 362, 470, 470, 470, 470, 478, 478, 478, 478, 500, 500, 500, 500, 512, 512, 512, 512, 618, 618, 618, 618], "q = (0, 0, 1/2)": [26, 26, 26, 26, 38, 38, 41, 41, 51, 51, 52, 52, 52, 52, 70, 70, 71, 71, 76, 76, 81, 81, 89, 89, 118, 118, 123, 123, 129, 129, 135, 135, 145, 145, 152, 152, 156, 156, 166, 166, 188, 188, 195, 195, 223, 223, 223, 223, 234, 234, 242, 242, 287, 287, 292, 292, 340, 340, 347, 347, 360, 360, 366, 366, 460, 460, 469, 469, 479, 479, 486, 486, 503, 503, 505, 505, 505, 505, 568, 568, 608, 608, 620, 620], "q = (0, 1/2, 1/2)": [28, 28, 28, 28, 36, 36, 36, 36, 51, 51, 51, 51, 62, 62, 62, 62, 76, 76, 76, 76, 85, 85, 85, 85, 122, 122, 122, 122, 133, 133, 133, 133, 145, 145, 145, 145, 157, 157, 157, 157, 191, 191, 191, 191, 223, 223, 223, 223, 235, 235, 235, 235, 293, 293, 293, 293, 345, 345, 345, 345, 362, 362, 362, 362, 467, 467, 467, 467, 480, 480, 480, 480, 505, 505, 505, 505, 528, 528, 528, 528, 618, 618, 618, 618]}, "dispersion_cm-1": {"(ζ, 0, 0)": {"ζ = 0": [0, 0, 0, 27, 31, 36, 43, 46, 48, 50, 52, 63, 65, 67, 67, 69, 70, 71, 72, 77, 78, 78, 83, 94, 120, 121, 122, 124, 128, 130, 138, 139, 139, 141, 149, 151, 153, 156, 157, 163, 185, 191, 192, 195, 222, 222, 224, 225, 232, 235, 240, 244, 287, 288, 291, 317, 339, 341, 349, 350, 357, 358, 361, 366, 455, 470, 470, 470, 470, 479, 482, 482, 496, 499, 502, 504, 505, 506, 555, 568, 607, 608, 619, 630], "ζ = 1/4*": [10, 24, 28, 34, 41, 47, 48, 50, 53, 55, 55, 58, 61, 65, 69, 70, 71, 78, 80, 81, 82, 88, 91, 92, 122, 124, 127, 127, 128, 129, 136, 137, 138, 139, 142, 146, 148, 151, 155, 162, 184, 186, 191, 193, 218, 218, 220, 221, 232, 233, 237, 238, 295, 296, 301, 314, 341, 343, 347, 349, 357, 359, 363, 366, 465, 465, 471, 472, 475, 475, 478, 481, 491, 494, 502, 503, 507, 517, 540, 544, 611, 612, 618, 626], "ζ = 5/12*": [-5, 17, 38, 44, 45, 48, 51, 51, 59, 60, 63, 63, 65, 66, 67, 70, 75, 81, 86, 86, 87, 88, 95, 95, 124, 125, 128, 129, 132, 132, 133, 134, 135, 140, 142, 143, 146, 146, 149, 158, 182, 184, 189, 190, 214, 215, 216, 217, 231, 233, 235, 236, 299, 303, 304, 311, 343, 344, 346, 348, 357, 359, 364, 366, 463, 471, 472, 473, 475, 475, 479, 481, 486, 495, 503, 505, 511, 512, 516, 531, 615, 616, 618, 622], "ζ = 1/2": [-4, 15, 41, 45, 46, 46, 50, 52, 60, 63, 63, 64, 64, 66, 68, 70, 76, 82, 85, 86, 88, 88, 94, 96, 125, 125, 127, 130, 132, 133, 134, 134, 135, 140, 142, 142, 145, 146, 148, 156, 181, 184, 189, 190, 214, 215, 215, 216, 230, 234, 235, 236, 300, 303, 306, 310, 343, 344, 346, 348, 357, 359, 365, 366, 462, 471, 473, 473, 475, 476, 480, 481, 485, 501, 502, 503, 506, 512, 515, 528, 615, 617, 618, 621]}, "(0, ζ, 0)": {"ζ = 0": [0, 0, 0, 27, 31, 36, 43, 46, 48, 50, 52, 63, 65, 67, 68, 69, 70, 71, 72, 77, 78, 78, 82, 94, 120, 121, 122, 124, 128, 128, 138, 139, 139, 141, 151, 151, 156, 156, 157, 161, 185, 191, 192, 195, 222, 222, 224, 225, 232, 235, 240, 244, 287, 291, 292, 299, 341, 347, 349, 349, 357, 358, 361, 366, 470, 470, 470, 470, 479, 482, 482, 496, 498, 499, 503, 504, 506, 506, 509, 568, 608, 619, 622, 622], "ζ = 1/4*": [12, 18, 19, 29, 34, 37, 43, 44, 48, 50, 51, 62, 63, 64, 68, 68, 69, 69, 73, 77, 79, 80, 83, 93, 120, 121, 122, 126, 126, 130, 138, 138, 138, 140, 149, 150, 154, 156, 160, 162, 186, 191, 191, 194, 222, 222, 224, 225, 231, 237, 238, 241, 289, 291, 293, 298, 342, 346, 349, 349, 357, 357, 363, 366, 470, 470, 472, 472, 478, 479, 482, 488, 501, 504, 504, 505, 506, 508, 516, 560, 610, 618, 622, 622], "ζ = 1/2": [21, 21, 32, 32, 36, 36, 41, 41, 48, 48, 55, 55, 64, 64, 65, 65, 69, 69, 77, 77, 78, 78, 89, 89, 121, 121, 122, 122, 131, 131, 137, 137, 137, 137, 148, 148, 155, 155, 162, 162, 189, 189, 192, 192, 222, 222, 225, 225, 233, 233, 239, 239, 291, 291, 296, 296, 345, 345, 349, 349, 356, 356, 365, 365, 470, 470, 475, 475, 475, 475, 483, 483, 504, 504, 505, 505, 506, 506, 539, 539, 614, 614, 622, 622]}, "(0, 0, ζ)": {"ζ = 0": [0, 0, 0, 27, 31, 36, 43, 46, 48, 50, 52, 63, 65, 67, 67, 69, 70, 71, 72, 77, 78, 78, 82, 94, 120, 121, 122, 124, 128, 128, 130, 138, 139, 149, 151, 153, 156, 156, 157, 177, 185, 191, 194, 195, 222, 222, 224, 225, 232, 235, 240, 244, 287, 288, 291, 292, 339, 341, 347, 349, 358, 361, 366, 366, 455, 470, 470, 470, 470, 482, 482, 496, 498, 499, 504, 505, 506, 506, 568, 568, 607, 608, 619, 622], "ζ = 1/4*": [14, 15, 19, 30, 33, 36, 45, 45, 46, 48, 49, 58, 60, 66, 69, 69, 69, 71, 72, 79, 80, 80, 82, 93, 119, 119, 122, 125, 126, 130, 132, 137, 140, 150, 150, 155, 156, 156, 157, 174, 186, 190, 194, 195, 222, 222, 224, 224, 232, 235, 240, 244, 287, 288, 291, 292, 339, 341, 347, 349, 359, 361, 366, 366, 456, 465, 470, 470, 475, 481, 482, 491, 501, 502, 504, 505, 506, 506, 568, 568, 607, 608, 620, 621], "ζ = 1/2": [26, 26, 26, 26, 38, 38, 41, 41, 51, 51, 52, 52, 52, 52, 70, 70, 71, 71, 76, 76, 81, 81, 89, 89, 118, 118, 123, 123, 129, 129, 135, 135, 145, 145, 152, 152, 156, 156, 166, 166, 188, 188, 195, 195, 223, 223, 223, 223, 234, 234, 242, 242, 287, 287, 292, 292, 340, 340, 347, 347, 360, 360, 366, 366, 460, 460, 469, 469, 479, 479, 486, 486, 503, 503, 505, 505, 505, 505, 568, 568, 608, 608, 620, 620]}}, "density_of_states": {"bin_width_cm-1": 40, "percent_of_modes": [5, 17, 6, 18, 5, 9, 0, 5, 6, 3, 0, 8, 9, 2, 0, 5], "percent_imaginary": "<0.1"}, "mean_frequency_cm-1": null, "zero_point_energy_meV_per_atom": null, "vibrational_entropy_J_per_K_mol_atoms": null, "isochoric_heat_capacity_J_per_K_mol_atoms": null}, "ground_state": {"method": "r²SCAN", "program": "our DFT code", "energy_above_hull_meV_per_atom": 0, "magnetic_order": "none"}, "notes_on_the_results": {"notes": ["The force constants are from frozen waves at 8 distinct wavevectors, on a superlattice that is at least 9 Å across. One more wave was calculated, where the interpolation was imaginary.", "It isn't settled whether any mode is imaginary. The lowest calculated mode is 4i cm⁻¹ at q = (1/2, 0, 0). That mode's stiffness is within the calculation's noise of zero. It has 51% of its kinetic energy on Te and 47% on F. F moves furthest.", "The sums over the modes don't count as values, since they need every mode to be real, which is in doubt. With every imaginary mode taken as a real one of the same size, the sums over the zone give a mean frequency of 245 cm⁻¹, a zero-point energy of 45.6 meV per atom, and at 298 K an entropy of 31.2 and a heat capacity of 21.4 J/(K·mol of atoms). The lowest gap in the spectrum runs from 96 to 118 cm⁻¹.", "The dispersion's lines are in the reciprocal axes of the conventional cell, and run from Γ up to the wave that doubles the primitive cell. A point with * is interpolated, which is least sure for the lowest branches, and can make a real mode imaginary. At ζ = 0 the longitudinal modes have their shift for that direction. On a superlattice under 10 Å across, a low mode with * can be off by half or more, as one was in our test of HfVGe. A mode with * that lies below the lowest calculated one may be the interpolation's own error. Here the interpolation may well make the lowest modes too soft."]}, "run_times": {"this_property": ["Our DFT code, r²SCAN single point, 2 runs (28 atoms): 26 s (30 k-points) and 29 s (32 k-points) on 4 vCPUs (AMD EPYC).", "Our DFT code, r²SCAN single point, 116 runs: from 10 s (28 atoms, 32 k-points) to 67 s (140 atoms, 6 k-points) on 16 vCPUs (AMD EPYC), summing to 45 min.", "Our DFT code, r²SCAN DFPT permittivity and Born charges with their ground state (28 atoms, 24 k-points, further k-points of its own for the field's response): 32 s on 16 vCPUs (AMD EPYC).", "phonopy, phonon spectrum and thermal properties from given force constants (28 atoms): 6 s on 4 vCPUs (AMD EPYC).", "phonopy, phonon density of states from given force constants (28 atoms): 2 s on 4 vCPUs (AMD EPYC).", "phonopy, phonon dispersion from given force constants (28 atoms): 2 s on 4 vCPUs (AMD EPYC).", "Together these used 12 vCPU-hours."]}}